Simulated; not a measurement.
{"series": "ZrO2 with n Ba on cation sites and n anion vacancies, in a cell of 32 formula units, as a (001) film at +2% strain", "what_changes": "the number n", "about": "These values are gathered from the members' own records, and the series may have further members that aren't given here. A pair of members is compared in the methods that have both. The methods disagree on it if two put it in opposite orders, each by more than any stated margin, and it's otherwise too close to tell if one is within that margin. Signs are counted likewise. A percentage is null where the mean size is within the margin. Agreement between methods doesn't show that they're right.", "quantities": [{"quantity": "the monoclinic (P2₁/c) phase's energy over that of the polar phase in the film's named orientation, in meV per formula unit", "methods_and_checks": ["DFT, from structures that the learned potential PET-MAD proposed. Each semilocal functional has its own relaxations, and any other method is a single point on those of r²SCAN+rVV10. A film is a bulk cell, strained from its own composition's stress-free polar phase. This phase takes its lowest orientation on that plane in r²SCAN+rVV10, while the polar one that it's set against isn't turned. The other methods mostly keep that orientation, which needn't be their lowest. The nearest checks against measurements follow, for r²SCAN+rVV10. The tetragonal phase's energy over the monoclinic's at 0 K, against the heats of that change in hot HfO2 and ZrO2: 28% too high on 2 values (mark 30%); the change is 98% off. This missed our marks. Whether the dopants with which one lab found a high remanent polarisation (Y, La, Sr, Ba, Nd, Sm and Er) favour polar over monoclinic HfO2, at 6.25%, more than those with a low one (Al, Ga, In, Mg, Co and Ni): 42 of 42 pairs go the right way. This met our marks. The order within either group wasn't tested. Which way HfO2's phases move with more Y, Sr, Ba, Mg or Ce, against experiment: 5 of 6 go the right way. This met our marks. The wrong one is Mg's."], "members": [{"member": "n = 0 (Zr32O64)", "r²SCAN+rVV10": -64.8, "r²SCAN": -81.5, "PBEsol": -83.5, "LDA": -71.6, "HSE06": -100.4, "RPA@r²SCAN": -81.3}, {"member": "n = 1 (Zr31BaO63)", "r²SCAN+rVV10": -43.3, "r²SCAN": -59.2, "PBEsol": -61.1, "LDA": -49.7, "HSE06": -76.6}, {"member": "n = 2 (Zr30Ba2O62)", "r²SCAN": -35.8, "PBEsol": -38.4, "LDA": -27.3, "HSE06": -49.9}]}, {"quantity": "the best-oriented polar phase's energy over that of the polar phase in the film's named orientation, in meV per formula unit", "methods_and_checks": ["DFT, from structures that the learned potential PET-MAD proposed. Each semilocal functional has its own relaxations, and any other method is a single point on those of r²SCAN+rVV10. A film is a bulk cell, strained from its own composition's stress-free polar phase. This phase takes its lowest orientation on that plane in r²SCAN+rVV10, while the polar one that it's set against isn't turned. The other methods mostly keep that orientation, which needn't be their lowest. The nearest checks against measurements follow, for r²SCAN+rVV10. The tetragonal phase's energy over the monoclinic's at 0 K, against the heats of that change in hot HfO2 and ZrO2: 28% too high on 2 values (mark 30%); the change is 98% off. This missed our marks. Whether the dopants with which one lab found a high remanent polarisation (Y, La, Sr, Ba, Nd, Sm and Er) favour polar over monoclinic HfO2, at 6.25%, more than those with a low one (Al, Ga, In, Mg, Co and Ni): 42 of 42 pairs go the right way. This met our marks. The order within either group wasn't tested. Which way HfO2's phases move with more Y, Sr, Ba, Mg or Ce, against experiment: 5 of 6 go the right way. This met our marks. The wrong one is Mg's."], "members": [{"member": "n = 0 (Zr32O64)", "r²SCAN+rVV10": -11.3, "r²SCAN": -11.4, "PBEsol": -10.3, "LDA": -9.6, "HSE06": -12.4, "RPA@r²SCAN": -14.8}, {"member": "n = 1 (Zr31BaO63)", "r²SCAN+rVV10": -15.2, "r²SCAN": -14.7, "PBEsol": -14.1, "LDA": -14.3, "HSE06": -15.1}, {"member": "n = 2 (Zr30Ba2O62)", "r²SCAN+rVV10": -18.1, "r²SCAN": -16.9, "PBEsol": -17.1, "LDA": -18.4, "HSE06": -15.3}], "agreement": {"margin": 2.0, "all methods": {"on_each_member's_sign": {"agree": 3, "disagree": 0}, "on_each_pair's_order": {"agree": 2, "disagree": 0, "too_close_to_tell": 1}}, "r²SCAN against r²SCAN+rVV10": {"on_each_member's_sign": {"agree": 3, "disagree": 0}, "on_each_pair's_order": {"agree": 3, "disagree": 0}, "mean_difference": 0.533, "mean_absolute_difference_as_percent_of_the_mean_size": 4.0, "mean_absolute_difference_in_changes_between_members_as_percent_of_their_mean_size": 19.1}, "PBEsol against r²SCAN+rVV10": {"on_each_member's_sign": {"agree": 3, "disagree": 0}, "on_each_pair's_order": {"agree": 3, "disagree": 0}, "mean_difference": 1.03, "mean_absolute_difference_as_percent_of_the_mean_size": 7.0, "mean_absolute_difference_in_changes_between_members_as_percent_of_their_mean_size": 1.5}, "LDA against r²SCAN+rVV10": {"on_each_member's_sign": {"agree": 3, "disagree": 0}, "on_each_pair's_order": {"agree": 3, "disagree": 0}, "mean_difference": 0.767, "mean_absolute_difference_as_percent_of_the_mean_size": 6.5, "mean_absolute_difference_in_changes_between_members_as_percent_of_their_mean_size": 29.4}, "HSE06 against r²SCAN+rVV10": {"on_each_member's_sign": {"agree": 3, "disagree": 0}, "on_each_pair's_order": {"agree": 2, "disagree": 0, "too_close_to_tell": 1}, "mean_difference": 0.6, "mean_absolute_difference_as_percent_of_the_mean_size": 9.0, "mean_absolute_difference_in_changes_between_members_as_percent_of_their_mean_size": 57.4}}}, {"quantity": "the polar phase's gap, in eV", "methods_and_checks": ["DFT, from structures that the learned potential PET-MAD proposed. Each semilocal functional has its own relaxations, and any other method is a single point on those of r²SCAN+rVV10. A film is a bulk cell, strained from its own composition's stress-free polar phase. The gap counts a defect's level. The nearest checks against measurements follow. The HSE06 gap, against a film of Hf0.5Zr0.5O2: 6% too high on 1 value (mark 10%). This met our marks."], "members": [{"member": "n = 0 (Zr32O64)", "r²SCAN+rVV10": 4.4, "r²SCAN": 4.44, "PBEsol": 3.88, "LDA": 3.87, "HSE06": 5.52, "G₀W₀@r²SCAN": 5.74}, {"member": "n = 1 (Zr31BaO63)", "r²SCAN+rVV10": 4.07, "r²SCAN": 4.12, "PBEsol": 3.58, "LDA": 3.54, "HSE06": 5.14}, {"member": "n = 2 (Zr30Ba2O62)", "r²SCAN+rVV10": 4.05, "r²SCAN": 4.08, "PBEsol": 3.56, "LDA": 3.52, "HSE06": 5.11}], "agreement": {"margin": 0.03, "all methods": {"on_each_member's_sign": {"agree": 3, "disagree": 0}, "on_each_pair's_order": {"agree": 2, "disagree": 0, "too_close_to_tell": 1}}, "r²SCAN against r²SCAN+rVV10": {"on_each_member's_sign": {"agree": 3, "disagree": 0}, "on_each_pair's_order": {"agree": 2, "disagree": 0, "too_close_to_tell": 1}, "mean_difference": 0.04, "mean_absolute_difference_as_percent_of_the_mean_size": 1.0, "mean_absolute_difference_in_changes_between_members_as_percent_of_their_mean_size": 5.7}, "PBEsol against r²SCAN+rVV10": {"on_each_member's_sign": {"agree": 3, "disagree": 0}, "on_each_pair's_order": {"agree": 2, "disagree": 0, "too_close_to_tell": 1}, "mean_difference": -0.5, "mean_absolute_difference_as_percent_of_the_mean_size": 12.0, "mean_absolute_difference_in_changes_between_members_as_percent_of_their_mean_size": 8.6}, "LDA against r²SCAN+rVV10": {"on_each_member's_sign": {"agree": 3, "disagree": 0}, "on_each_pair's_order": {"agree": 2, "disagree": 0, "too_close_to_tell": 1}, "mean_difference": -0.53, "mean_absolute_difference_as_percent_of_the_mean_size": 12.7, "mean_absolute_difference_in_changes_between_members_as_percent_of_their_mean_size": 0.0}, "HSE06 against r²SCAN+rVV10": {"on_each_member's_sign": {"agree": 3, "disagree": 0}, "on_each_pair's_order": {"agree": 2, "disagree": 0, "too_close_to_tell": 1}, "mean_difference": 1.08, "mean_absolute_difference_as_percent_of_the_mean_size": 26.0, "mean_absolute_difference_in_changes_between_members_as_percent_of_their_mean_size": 17.1}}}, {"quantity": "the barrier to uniform reversal by the tetragonal structure, in meV per formula unit", "methods_and_checks": ["DFT, from structures that the learned potential PET-MAD proposed. Each semilocal functional has its own relaxations, and any other method is a single point on those of r²SCAN+rVV10. A film is a bulk cell, strained from its own composition's stress-free polar phase. A barrier is its top over the starting state, so it leaves out the larger climb from any lower structure on the way. Barriers have no measured values. The nearest checks against measurements follow, for r²SCAN+rVV10. The steepest slope of a uniform reversal's energy against its polarisation, on the route where it's least, against the coercive fields along c of (111) HfO2 films with Ce, Y or Zr: 7.7 times as large on 5 values (mark 50%). This missed our marks. Films switch by nuclei and moving walls."], "members": [{"member": "n = 0 (Zr32O64)", "note": "Its own record lists a doubt. In r²SCAN the band by the tetragonal structure falls into another phase, and has its top between two forms of that, so its top (31.4 meV per formula unit) isn't counted as this route's barrier. In PBEsol the band by the tetragonal structure falls into another phase, and has its top between two forms of that, so its top (40.5 meV per formula unit) isn't counted as this route's barrier.", "r²SCAN+rVV10": 40.3, "LDA": 45.2, "HSE06": 41.1, "RPA@r²SCAN": 47.7}, {"member": "n = 1 (Zr31BaO63)", "note": "Its own record lists a doubt. In r²SCAN, the reversed state of the route by the tetragonal structure relaxed to a structure nearer to the tetragonal phase. The structure found as the top of the route by the tetragonal structure lies no higher than an end of its path in HSE06 (28.1 meV per formula unit), so it's no top there, and isn't given as a barrier.", "r²SCAN+rVV10": 38.7, "PBEsol": 36.4, "LDA": 42.5}, {"member": "n = 2 (Zr30Ba2O62)", "note": "No value, as the reversed state relaxed to a structure nearer to the tetragonal phase."}], "agreement": {"margin": 2.0, "all methods": {"on_each_member's_sign": {"agree": 2, "disagree": 0}, "on_each_pair's_order": {"agree": 0, "disagree": 0, "too_close_to_tell": 1}}, "LDA against r²SCAN+rVV10": {"on_each_member's_sign": {"agree": 2, "disagree": 0}, "on_each_pair's_order": {"agree": 0, "disagree": 0, "too_close_to_tell": 1}, "mean_difference": 4.35, "mean_absolute_difference_as_percent_of_the_mean_size": 11.0, "mean_absolute_difference_in_changes_between_members_as_percent_of_their_mean_size": null}}}, {"quantity": "the barrier to uniform reversal across the cation planes, in meV per formula unit", "methods_and_checks": ["DFT, from structures that the learned potential PET-MAD proposed. Each semilocal functional has its own relaxations, and any other method is a single point on those of r²SCAN+rVV10. A film is a bulk cell, strained from its own composition's stress-free polar phase. A barrier is its top over the starting state, so it leaves out the larger climb from any lower structure on the way. Barriers have no measured values. The nearest checks against measurements follow, for r²SCAN+rVV10. The steepest slope of a uniform reversal's energy against its polarisation, on the route where it's least, against the coercive fields along c of (111) HfO2 films with Ce, Y or Zr: 7.7 times as large on 5 values (mark 50%). This missed our marks. Films switch by nuclei and moving walls."], "members": [{"member": "n = 0 (Zr32O64)", "r²SCAN+rVV10": 137.0, "r²SCAN": 157.2, "PBEsol": 140.4, "LDA": 126.2, "HSE06": 180.5, "RPA@r²SCAN": 146.0}, {"member": "n = 1 (Zr31BaO63)", "r²SCAN+rVV10": 135.0, "r²SCAN": 152.8, "PBEsol": 137.4, "LDA": 125.8, "HSE06": 174.2}, {"member": "n = 2 (Zr30Ba2O62)", "r²SCAN+rVV10": 122.0, "r²SCAN": 137.4, "PBEsol": 122.5, "LDA": 113.6, "HSE06": 153.8}], "agreement": {"margin": 2.0, "all methods": {"on_each_member's_sign": {"agree": 3, "disagree": 0}, "on_each_pair's_order": {"agree": 2, "disagree": 0, "too_close_to_tell": 1}}, "r²SCAN against r²SCAN+rVV10": {"on_each_member's_sign": {"agree": 3, "disagree": 0}, "on_each_pair's_order": {"agree": 2, "disagree": 0, "too_close_to_tell": 1}, "mean_difference": 17.8, "mean_absolute_difference_as_percent_of_the_mean_size": 13.6, "mean_absolute_difference_in_changes_between_members_as_percent_of_their_mean_size": 32.0}, "PBEsol against r²SCAN+rVV10": {"on_each_member's_sign": {"agree": 3, "disagree": 0}, "on_each_pair's_order": {"agree": 2, "disagree": 0, "too_close_to_tell": 1}, "mean_difference": 2.1, "mean_absolute_difference_as_percent_of_the_mean_size": 1.6, "mean_absolute_difference_in_changes_between_members_as_percent_of_their_mean_size": 19.3}, "LDA against r²SCAN+rVV10": {"on_each_member's_sign": {"agree": 3, "disagree": 0}, "on_each_pair's_order": {"agree": 2, "disagree": 0, "too_close_to_tell": 1}, "mean_difference": -9.47, "mean_absolute_difference_as_percent_of_the_mean_size": 7.2, "mean_absolute_difference_in_changes_between_members_as_percent_of_their_mean_size": 16.0}, "HSE06 against r²SCAN+rVV10": {"on_each_member's_sign": {"agree": 3, "disagree": 0}, "on_each_pair's_order": {"agree": 2, "disagree": 0, "too_close_to_tell": 1}, "mean_difference": 38.2, "mean_absolute_difference_as_percent_of_the_mean_size": 29.1, "mean_absolute_difference_in_changes_between_members_as_percent_of_their_mean_size": 78.0}}}, {"quantity": "the barrier on the lowest free path found, in meV per formula unit", "methods_and_checks": ["DFT, from structures that the learned potential PET-MAD proposed. Each semilocal functional has its own relaxations, and any other method is a single point on those of r²SCAN+rVV10. A film is a bulk cell, strained from its own composition's stress-free polar phase. A barrier is its top over the starting state, so it leaves out the larger climb from any lower structure on the way. On a free path the rows of atoms needn't reverse in step, so its barrier depends on the cell's size. The main method is r²SCAN+rVV10. The other methods have only the saddle that is highest in the main one. Barriers have no measured values. The nearest checks against measurements follow, for r²SCAN+rVV10. The steepest slope of a uniform reversal's energy against its polarisation, on the route where it's least, against the coercive fields along c of (111) HfO2 films with Ce, Y or Zr: 7.7 times as large on 5 values (mark 50%). This missed our marks. Films switch by nuclei and moving walls."], "members": [{"member": "n = 0 (Zr32O64)", "note": "No value, for a reason that its own record gives."}, {"member": "n = 1 (Zr31BaO63)", "note": "Its rows are in step at its top. Its own record lists a doubt. In PET-MAD the free path passes through a structure 35 meV per formula unit below both polar states. The barrier that is given counts from the start, and the climb out of that structure is larger. The structure found as the free path's top lies no higher than an end of its path in HSE06 (12.4 meV per formula unit), so it's no top there, and isn't given as a barrier.", "r²SCAN+rVV10": 22.6, "r²SCAN": 17.1, "PBEsol": 19.3, "LDA": 26.5}, {"member": "n = 2 (Zr30Ba2O62)", "note": "Not every route had a reversed state to search towards.", "r²SCAN+rVV10": 39.4, "r²SCAN": 45.7, "PBEsol": 37.9, "LDA": 35.7, "HSE06": 50.8}], "agreement": {"margin": 2.0, "all methods": {"on_each_member's_sign": {"agree": 2, "disagree": 0}, "on_each_pair's_order": {"agree": 1, "disagree": 0}}, "r²SCAN against r²SCAN+rVV10": {"on_each_member's_sign": {"agree": 2, "disagree": 0}, "on_each_pair's_order": {"agree": 1, "disagree": 0}, "mean_difference": 0.4, "mean_absolute_difference_as_percent_of_the_mean_size": 19.0, "mean_absolute_difference_in_changes_between_members_as_percent_of_their_mean_size": 70.2}, "PBEsol against r²SCAN+rVV10": {"on_each_member's_sign": {"agree": 2, "disagree": 0}, "on_each_pair's_order": {"agree": 1, "disagree": 0}, "mean_difference": -2.4, "mean_absolute_difference_as_percent_of_the_mean_size": 7.7, "mean_absolute_difference_in_changes_between_members_as_percent_of_their_mean_size": 10.7}, "LDA against r²SCAN+rVV10": {"on_each_member's_sign": {"agree": 2, "disagree": 0}, "on_each_pair's_order": {"agree": 1, "disagree": 0}, "mean_difference": 0.1, "mean_absolute_difference_as_percent_of_the_mean_size": 12.3, "mean_absolute_difference_in_changes_between_members_as_percent_of_their_mean_size": 45.2}}}, {"quantity": "the polarisation that reverses by the tetragonal structure, in μC/cm²", "methods_and_checks": ["DFT, from structures that the learned potential PET-MAD proposed. Each semilocal functional has its own relaxations, and any other method is a single point on those of r²SCAN+rVV10. A film is a bulk cell, strained from its own composition's stress-free polar phase. The nearest checks against measurements follow, for r²SCAN+rVV10. The polarisation by the tetragonal route, against spontaneous ones inferred from Y-doped HfO2 films: 12% off on 3 values (mark 20%). This met our marks. That polarisation, against √3 times the remanent one of (111) HfO2 films with Ce, Y or Zr: 2.1 times as large on 5 values (mark 20%); the changes are 46% off; 2 of 2 go the right way. This missed our marks. A remanent value counts only the part of a film that is polar and switches."], "members": [{"member": "n = 0 (Zr32O64)", "r²SCAN+rVV10": 45.5, "r²SCAN": 42.7, "PBEsol": 46.5, "LDA": 50.2}, {"member": "n = 1 (Zr31BaO63)", "note": "Its own record lists a doubt. In r²SCAN, the reversed state of the route by the tetragonal structure relaxed to a structure nearer to the tetragonal phase.", "r²SCAN+rVV10": 39.0, "PBEsol": 41.0, "LDA": 44.5}, {"member": "n = 2 (Zr30Ba2O62)", "note": "No value, as the reversed state relaxed to a structure nearer to the tetragonal phase."}], "agreement": {"margin": 0.3, "all methods": {"on_each_member's_sign": {"agree": 2, "disagree": 0}, "on_each_pair's_order": {"agree": 1, "disagree": 0}}, "PBEsol against r²SCAN+rVV10": {"on_each_member's_sign": {"agree": 2, "disagree": 0}, "on_each_pair's_order": {"agree": 1, "disagree": 0}, "mean_difference": 1.5, "mean_absolute_difference_as_percent_of_the_mean_size": 3.6, "mean_absolute_difference_in_changes_between_members_as_percent_of_their_mean_size": 15.4}, "LDA against r²SCAN+rVV10": {"on_each_member's_sign": {"agree": 2, "disagree": 0}, "on_each_pair's_order": {"agree": 1, "disagree": 0}, "mean_difference": 5.1, "mean_absolute_difference_as_percent_of_the_mean_size": 12.1, "mean_absolute_difference_in_changes_between_members_as_percent_of_their_mean_size": 12.3}}}, {"quantity": "the polarisation that reverses across the cation planes, in μC/cm²", "methods_and_checks": ["DFT, from structures that the learned potential PET-MAD proposed. Each semilocal functional has its own relaxations, and any other method is a single point on those of r²SCAN+rVV10. A film is a bulk cell, strained from its own composition's stress-free polar phase. The nearest checks against measurements follow, for r²SCAN+rVV10. The polarisation by the tetragonal route, against spontaneous ones inferred from Y-doped HfO2 films: 12% off on 3 values (mark 20%). This met our marks. That polarisation, against √3 times the remanent one of (111) HfO2 films with Ce, Y or Zr: 2.1 times as large on 5 values (mark 20%); the changes are 46% off; 2 of 2 go the right way. This missed our marks. A remanent value counts only the part of a film that is polar and switches."], "members": [{"member": "n = 0 (Zr32O64)", "r²SCAN+rVV10": 70.0, "r²SCAN": 72.2, "PBEsol": 69.5, "LDA": 67.5}, {"member": "n = 1 (Zr31BaO63)", "r²SCAN+rVV10": 67.4, "r²SCAN": 69.9, "PBEsol": 67.1, "LDA": 65.2}, {"member": "n = 2 (Zr30Ba2O62)", "r²SCAN+rVV10": 64.6, "r²SCAN": 68.1, "PBEsol": 64.9, "LDA": 62.2}], "agreement": {"margin": 0.3, "all methods": {"on_each_member's_sign": {"agree": 3, "disagree": 0}, "on_each_pair's_order": {"agree": 3, "disagree": 0}}, "r²SCAN against r²SCAN+rVV10": {"on_each_member's_sign": {"agree": 3, "disagree": 0}, "on_each_pair's_order": {"agree": 3, "disagree": 0}, "mean_difference": 2.73, "mean_absolute_difference_as_percent_of_the_mean_size": 4.1, "mean_absolute_difference_in_changes_between_members_as_percent_of_their_mean_size": 24.1}, "PBEsol against r²SCAN+rVV10": {"on_each_member's_sign": {"agree": 3, "disagree": 0}, "on_each_pair's_order": {"agree": 3, "disagree": 0}, "mean_difference": -0.167, "mean_absolute_difference_as_percent_of_the_mean_size": 0.5, "mean_absolute_difference_in_changes_between_members_as_percent_of_their_mean_size": 14.8}, "LDA against r²SCAN+rVV10": {"on_each_member's_sign": {"agree": 3, "disagree": 0}, "on_each_pair's_order": {"agree": 3, "disagree": 0}, "mean_difference": -2.37, "mean_absolute_difference_as_percent_of_the_mean_size": 3.5, "mean_absolute_difference_in_changes_between_members_as_percent_of_their_mean_size": 5.6}}}]}